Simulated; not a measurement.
{"formula": "K3Ag3As2", "space_group": "R-3m", "property": "point defect", "of": {"defect": "interstitial Ag"}, "method": {"name": "r²SCAN+rVV10 supercell at one k-point, searched from several starting structures in PBEsol, corrected for its size, and set against HSE06's band edges", "program": "VASP 6.6.1, with our DFT code for the band edges and the permittivity, and pydefect 0.10.1 for the correction"}, "notes": ["Charges from +3 to −1 were calculated, in a supercell of 48 atoms whose images lie 11.5 Å apart. There, at one mean-value k-point, away from Γ, VASP relaxed 14 defect structures with PBEsol, and then, with r²SCAN+rVV10, the best at each charge that the defect held. A relaxation stops, often at its first step in the second functional, once it is predicted to gain under 4 meV more in the first or 8 meV in the second, and that gain is counted. One that runs out of steps may have up to 50 meV left. The size correction (after Kumagai and Oba) uses a static permittivity of 11.6 to 11.9 by axis.", "Each charge's spin was chosen at a k-point that splits degenerate levels, and in PBEsol unless another came close there, so a higher one may be the true one. Only its likeliest places were calculated, so a lower one may have been missed. Only the nearest neighbours are listed, so longer bonds may be left out.", "The remaining notes are on the crystal's structure and ground state.", "The gap in r²SCAN+rVV10 is typically 20 to 30% too narrow, by our tests."], "values": {"host_band_gap_eV": 1.64, "stable_charges": [1, 0], "transition_levels": [{"charges": "+1/0", "above_valence_band_eV": 1.58, "below_conduction_band_eV": 0.06}], "formation_energy_with_fermi_level_at_valence_band_top_eV": {"+1": 0.72, "0": 2.3, "-1": 4.1}, "formation_energy_with_fermi_level_in_mid_gap_eV": 1.54, "growth_for_these_energies": {"favours_the_defect": "most", "chemical_potentials_from_elements_at_0_K_eV": {"Ag": 0.0}, "in_equilibrium_with": ["elemental Ag"]}, "opposite_growth": {"chemical_potentials_from_elements_at_0_K_eV": {"Ag": -0.12}, "in_equilibrium_with": ["solid KAs from the Materials Project", "solid K₂AgAs from the Materials Project"], "adds_to_formation_energy_eV": 0.12}, "unpaired_electrons": {"+1": 0, "0": 1}}, "structure": {"cell": {"a": 5.909, "c": 21.313}, "sites": [["K", "3a", 0, 0, 0], ["K", "6c", 0, 0, 0.4089], ["Ag", "9d", 0.5, 0, 0.5], ["As", "6c", 0, 0, 0.2557]], "relaxed_in": "r²SCAN+rVV10", "starting_structure": "a measured one from the Crystallography Open Database"}, "ground_state": {"method": "r²SCAN+rVV10", "program": "our DFT code", "energy_above_hull_meV_per_atom": 0, "magnetic_order": "none"}, "notes_on_the_results": {"notes": ["Aligned by the mean electrostatic potential, HSE06's valence-band top lies 0.26 eV below r²SCAN+rVV10's, and its conduction-band bottom 0.10 eV above r²SCAN+rVV10's, whose gap is 1.28 eV with the supercell's settings. Unless it is said below, a deep level stays put while those edges move, so its depth changes by that edge's shift.", "No negative state was found to be stable in the gap (though the crossing (0/−1) lies only 0.16 eV inside the conduction band).", "At a charge of +1, it has 3 Ag at 2.67 to 2.95 Å, 2 As at 2.79 Å and 2 K at 2.93 to 3.02 Å, and one K atom has moved 0.8 Å away from it. At a charge of 0, with one unpaired electron and 38% of the atoms' spin on one Ag and one K, it has 3 Ag at 2.69 to 2.77 Å, 4 K at 2.88 to 3.50 Å and 2 As at 3.14 to 3.20 Å, and one K atom has moved 1.0 Å away from it.", "Where Ag has a partly filled d or f shell, its levels are less sure, since r²SCAN misplaces such a shell. At a charge of −1, besides the usual starting structures, two of the structures began with this Ag in the void that it takes at a charge of +1, and one in another void that was used for the positive charges. In r²SCAN+rVV10 the best structure at −1 came from such a starting structure. Each new best structure was then relaxed at the charges beside its own too, and gave nothing clearly lower there. At 0 and −1, r²SCAN+rVV10 relaxed more than one structure, and the first was kept unless another lay over 0.05 eV lower, both with and without the size correction. At 0 a second structure is about as low, so which of them the defect takes is uncertain."], "on_the_method": {"known_error": "This sort of defect wasn't checked systematically, but donors' levels deeper than 0.1 eV were 0.4 eV from measured ones on average, and anion vacancies' 0.6 eV; formation energies were 0.5 eV off for Schottky and Frenkel pairs, nearly all in halides, and a like calculation of neutral oxygen vacancies was 0.8 eV off."}}, "run_times": {"this_property": ["Our DFT code, r²SCAN single point, 2 runs (8 atoms): 6 s (50 k-points) and 6 s (196 k-points) on 4 vCPUs (AMD EPYC).", "Our DFT code, r²SCAN single point with band energies, 2 runs (8 atoms, 50 k-points): 4 s (bands at 12 k-points) and 7 s (bands at 48 k-points) on 4 vCPUs (AMD EPYC).", "Our DFT code, HSE06 single point with band energies (8 atoms, 108 k-points, bands at 2 k-points): 78 s on 16 vCPUs (AMD EPYC).", "Our DFT code, r²SCAN single point with band energies (8 atoms, 108 k-points, bands at 4 k-points): 8 s on 4 vCPUs (AMD EPYC).", "Our DFT code, r²SCAN DFPT Γ-point phonons, permittivity and Born charges with their ground state (8 atoms, 128 k-points, further k-points of its own for the field's response): 62 s on 16 vCPUs (AMD EPYC).", "pydefect, finite-size charge corrections, 14 runs: 2 to 4 s each on 4 vCPUs, summing to 44 s.", "Its runs, timed or not, include those on the perfect crystal, and any on an element, but not those behind its hull of competing phases."]}}